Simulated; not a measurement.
{"property": "capture of carriers at a defect's level", "host": "4H-SiC", "formula": "SiC", "space_group": "P6_3mc", "defect": "a vacancy of C next to a vacancy of Si", "symbol": "v_C–v_Si", "level": "(+1/0)", "lies_on": "the hexagonal site of Si and the quasi-cubic site of C", "series": ["Capture at the levels of v_C–v_Si in 4H-SiC", "Capture at the (+1/0) level of v_C in 4H-SiC, alone and with a neighbouring defect", "Capture at the (+1/0) level of v_Si in 4H-SiC, alone and with a neighbouring defect"], "method": "Every value is calculated by DFT, and not measured, in our plane-wave PAW DFT code. Each is under its method's name: the screened hybrid HSE06; DD-r²SCAN, which is r²SCAN with a share of 1/ε∞ = 0.151 of unscreened exact exchange; the middle-range hybrid HISS; or plain r²SCAN, whose gap is too narrow. The cell has 160 sites, on r²SCAN's lattice, with a shifted 2×2×2 k-mesh and smooth cutoffs centred on 390 eV (HSE06, DD-r²SCAN, HISS and r²SCAN). Each charge's start came from a search of many sites, shapes and spins in r²SCAN and HSE06, on an earlier build. HSE06 relaxed those starts. To find two states that a downhill path joins, one charge's structure is then given the other charge and relaxed. Each method relaxed both states at those spins, and followed each along the line through the minima, with closed shells kept unpolarised. Lower electronic states were searched for at both minima's structures, and not at the other points. The points take a looser SCF tolerance than the default, which moved a test's energy by under 0.2 meV. Where the carrier leaves its orbital on the defect, the difference of the two curves is extended as a straight line. Levels have Kumagai and Oba's correction (Phys. Rev. B 89, 195205), and count from that method's own band edges. The ions beyond the cell are added, as a second vibration that a point charge displaces, to the relaxation energies, Huang–Rhys factors, light, barriers and cross-sections. Cross-sections follow Alkauskas, Yan and Van de Walle (Phys. Rev. B 90, 075202), on each method's anharmonic curves. All take HSE06's electron–phonon coupling with the bands within 26 meV of the edge, uncorrected for the cell's charge, and a point charge's Sommerfeld factor at HSE06's harmonic mean mass. That analysis is by our own code. There is no spin–orbit coupling, dispersion term, vibrational entropy or narrowing of the gap by vibrations.", "lab_check": {"result": "This kind missed most of the marks that were set before it was compared with measurements. Only its levels passed. The figures are HSE06's, mostly for Si, Ge and GaN, and no gate oxide or silicon nitride was checked.", "levels": "Passed in HSE06 and DD-r²SCAN, and missed in the other two. 55 of 57 were found, and missed by 0.13 eV on average (10% of the gap), and by up to 0.67. DD-r²SCAN's missed by 0.13, HISS's by 0.18 and r²SCAN's by 0.28. Differences within a host missed by 0.14 eV, which is 90% of their mean size, though those over 0.2 eV had the right sign in 93% of pairs. The only three in oxides (Ga₂O₃ and ZnO) were all about 0.4 eV too shallow (34 to 71% of their depth). HSE06's gaps of GaN and AlN are 8% too narrow, and the other hybrids' 5 to 16% too wide. Oxides' gaps may be further off.", "relaxation_energies": "Missed. 20 were too large by 0.17 eV on average (53% of the measured mean), as an offset and not a factor, and the other hybrids' were larger still. In GaN about 0.07 eV of that comes from how the measured ones are defined. Changes within a host were good to 28%, and those over 0.1 eV had the right sign in 96% of pairs. Ten phonon energies were 37% too low, largely as they leave out the ions beyond the cell.", "light": "Missed. All 16 energies were too low, by 0.45 eV on average (17%; DD-r²SCAN's missed by 12% and HISS's by 11%) and by up to 1.3 in ZnO, though changes over 0.2 eV within a host all had the right sign. Ten widths in GaN were within 11% on average, but their order was unreliable.", "cross_sections": "Missed badly. 30 of 44 got a value. The 16 that release under three times their relaxation energy were off by a median factor of 10, and by up to 10⁵. The other 14 were off by a median factor of about 6,000, and by up to 10¹⁰ or more, nearly all too low, as were all 7 at attractive centres.", "barriers": "Missed. The cross-sections' own had a value for only 11, which missed by 0.02 eV on average, or as much as their size. Of the 16 classical barriers on the curves, 8 were under 0.1 eV, and the rest were 0.12 to 2.3 eV. So a high barrier or a small cross-section here doesn't show that the real capture is slow."}, "known_error": "A random sample, of 69 levels of 25 defects, was repeated in HSE06 in a cell about twice as large, at one k-point. In gaps over 2 eV the levels moved by 0.3% of the gap on average, the relaxation energies by 1.5% of their mean and the barriers by 5% of theirs. In narrower gaps those were 1.3%, 7% and 27%, the last mostly in a few cases. Cross-sections typically moved under twofold, but at worst by over 10⁵ (in Ge). By the later, fuller set of those repeats, about one in nine distances between the minima, and one in seven Huang–Rhys factors, moved by 10% or more. Searching 26 crossings in all coordinates changed their barriers by about 20% of their mean, and lowered 5 by over 0.1 eV. In a small cell, VASP's HSE06 repeated 172 sums of the two relaxation energies to 0.3% of their mean in the wider gaps, and to 0.5% in the narrower. In one more it ended in another electronic state, and was 55% higher. A barrier that rests on an extended curve is rough. Searching 61 defects again, with three times the random moves, found a lower state at 7 of their 183 stable charges (4%).", "definitions": "Q is the mass-weighted distance along the straight line from the higher charge's minimum (x = 0) to the lower's (x = 1). A charge's relaxation energy is its energy at the other's structure above its own minimum. Its phonon energy is from the cell's curvature along Q about that minimum, and its Huang–Rhys factor counts the phonons in its relaxation. A barrier on the curves is the least classical energy at which the two states meet, with the carrier at its band's edge. Tunnelling or a crossing off the line can make a real activation energy far lower, and a repulsive centre's field adds to it. Marcus's is (released − λ)²/4λ, for the mean relaxation energy λ, where the two are within twofold. A capture is inverted if it releases more than the final charge's relaxation energy. Light's energies are vertical ones, between the level and that band's edge. They're given where they lie in the gap and both charges keep the carrier on the defect, and don't show that it glows. A width is at half height, for a Gaussian. It takes one vibration along the line for all those in the cell, and so is narrower than they would give wherever soft and stiff ones both take part. A cross-section is for direct capture by many phonons alone, into one final structure, and is the coefficient over √(3kT/m), with the density-of-states mass. It leaves out capture through excited or hydrogen-like states, other vibrations, Auger capture and light, so a real one can be far larger. The carrier is taken to be in its band, though many oxides trap holes by themselves. A host's atom between the sites, with an empty site beside it, has sometimes just swung aside by about 1 Å, with its bonds whole. A small v is a vacancy.", "notes_with_values_in_HSE06_unless_they_name_another_method": ["Some of these results are doubtful; see the notes after them."], "band_gap_eV": {"HSE06": 3.14, "DD-r²SCAN": 3.5, "HISS": 3.68, "r²SCAN": 2.61}, "level_above_valence_band_eV": {"HSE06": 1.04, "DD-r²SCAN": 1.25, "HISS": 1.54, "r²SCAN": 0.63}, "distance_between_the_minima_u½Å": {"HSE06": 0.73, "DD-r²SCAN": 0.72, "HISS": 0.75, "r²SCAN": 0.66}, "longest_move_of_an_atom_Å": {"HSE06": 0.07, "DD-r²SCAN": 0.07, "HISS": 0.07, "r²SCAN": 0.06}, "part_of_each_relaxation_energy_from_ions_beyond_the_cell_eV": 0.09, "states": [{"charge": 1, "net_spin_μB": 1, "structure_in_HSE06": "A 4-fold site of C is empty. A 4-fold site of Si is empty. The two empty sites are 1.89 Å apart.", "relaxation_energy_eV": {"HSE06": 0.27, "DD-r²SCAN": 0.27, "HISS": 0.29, "r²SCAN": 0.24}, "phonon_energy_meV": {"HSE06": 53, "DD-r²SCAN": 55, "HISS": 55, "r²SCAN": 54}, "Huang_Rhys_factor": {"HSE06": 4.1, "DD-r²SCAN": 4.1, "HISS": 4.4, "r²SCAN": 3.6}}, {"charge": 0, "net_spin_μB": 2, "structure_in_HSE06": "A 4-fold site of C is empty. A 4-fold site of Si is empty. The two empty sites are 1.89 Å apart.", "relaxation_energy_eV": {"HSE06": 0.27, "DD-r²SCAN": 0.27, "HISS": 0.29, "r²SCAN": 0.25}, "phonon_energy_meV": {"HSE06": 53, "DD-r²SCAN": 54, "HISS": 55, "r²SCAN": 55}, "Huang_Rhys_factor": {"HSE06": 4.1, "DD-r²SCAN": 4.1, "HISS": 4.4, "r²SCAN": 3.6}}], "electron_capture": {"reaction": "v_C–v_Si(+1) + e⁻ → v_C–v_Si(0)", "centre": "attractive", "energy_released_eV": {"HSE06": 2.11, "DD-r²SCAN": 2.25, "HISS": 2.14, "r²SCAN": 1.98}, "barrier_on_the_curves_eV": {"HSE06": "over 2.5", "DD-r²SCAN": "over 2.5", "HISS": "over 2.5", "r²SCAN": "over 2.5"}, "Marcus's_barrier_eV": {"HSE06": "over 2.5", "DD-r²SCAN": "over 2.5", "HISS": "over 2.5", "r²SCAN": "over 2.5"}, "emitted_light_eV": {"HSE06": 1.84, "DD-r²SCAN": 1.98, "HISS": 1.85, "r²SCAN": 1.73}, "its_width_at_0_K_eV": {"HSE06": 0.33, "DD-r²SCAN": 0.34, "HISS": 0.35, "r²SCAN": 0.33}, "absorbed_light_that_frees_the_carrier_eV": {"HSE06": 2.37, "DD-r²SCAN": 2.52, "HISS": 2.43, "r²SCAN": 2.22}, "doubts_on_the_cross_section": "In HSE06 the capture releases over three times its relaxation energy, where one vibration gives far too little, and other routes usually take over. An attractive centre often captures much faster through its hydrogen-like states.", "direct_multiphonon_cross_section_at_300_K_cm²": {"HSE06": "under 1e-24", "DD-r²SCAN": "under 1e-24", "HISS": "under 1e-24", "r²SCAN": "under 1e-24"}, "in_HSE06": {"coupling_eV_per_u½Å": 0.02, "coupling_taken_at": "v_C–v_Si(+1)", "Sommerfeld_factor_at_300_K": 9.5}}, "hole_capture": {"reaction": "v_C–v_Si(0) + h⁺ → v_C–v_Si(+1)", "centre": "neutral", "energy_released_eV": {"HSE06": 1.04, "DD-r²SCAN": 1.25, "HISS": 1.54, "r²SCAN": 0.63}, "Marcus's_barrier_eV": {"HSE06": 0.55, "DD-r²SCAN": 0.88, "HISS": 1.36, "r²SCAN": 0.15}, "emitted_light_eV": {"HSE06": 0.77, "DD-r²SCAN": 0.98, "HISS": 1.25, "r²SCAN": 0.39}, "its_width_at_0_K_eV": {"HSE06": 0.33, "DD-r²SCAN": 0.34, "HISS": 0.35}, "absorbed_light_that_frees_the_carrier_eV": {"HSE06": 1.3, "DD-r²SCAN": 1.52, "HISS": 1.83, "r²SCAN": 0.88}, "doubts_on_the_cross_section": "In HSE06 the capture releases over three times its relaxation energy, where one vibration gives far too little, and other routes usually take over.", "direct_multiphonon_cross_section_at_300_K_cm²": {"HSE06": 1.9e-18, "DD-r²SCAN": 6.9e-20, "HISS": 7.8e-22, "r²SCAN": 1.9e-16}, "its_range_among_the_hybrids_in_decades": 3.4, "in_HSE06": {"coupling_eV_per_u½Å": 0.027, "coupling_taken_at": "v_C–v_Si(+1)", "Sommerfeld_factor_at_300_K": 1.0, "coefficient_at_300_K_cm³_per_s": 1.7e-11, "cross_section_cm²": {"150 K": 1.7e-18, "450 K": 2.9e-18}, "its_activation_energy_near_300_K_eV": 0.02}}, "agreement_between_methods": {"the_level_lies": {"in the gap's lower half": "HSE06, DD-r²SCAN, HISS and r²SCAN"}, "the_lower_barrier_on_the_curves_is": {"the hole's": "HSE06, DD-r²SCAN, HISS and r²SCAN"}, "the_electron's_capture_is": {"inverted": "HSE06, DD-r²SCAN, HISS and r²SCAN"}, "the_hole's_capture_is": {"inverted": "HSE06, DD-r²SCAN, HISS and r²SCAN"}, "range_of_λ_among_the_hybrids_as_percent_of_its_mean": 8}, "atoms_in_HSE06": {"bonds_and_near_distances_that_change_most_Å_from_+1_to_0": ["C2–C3 3.422 → 3.293", "C1–C3 3.383 → 3.286", "C2–C1 3.373 → 3.279", "Si5–C1 1.850 → 1.829", "Si8–C3 1.852 → 1.831", "Si6–C1 1.854 → 1.833", "Si9–C1 1.848 → 1.830", "Si4–C2 1.847 → 1.829", "Si7–C3 1.843 → 1.827"], "shortest_distances_between_a_vacancy's_neighbours_Å": ["Si–Si 3.08 → 3.07 (3.08 in the perfect crystal)", "Si–Si 3.12 → 3.10 (3.08 in the perfect crystal)", "Si–Si 3.13 → 3.10 (3.08 in the perfect crystal)", "C–C 3.37 → 3.28 (3.08 in the perfect crystal)", "C–C 3.38 → 3.29 (3.09 in the perfect crystal)", "C–C 3.42 → 3.29 (3.09 in the perfect crystal)"], "columns": "atom | place at x = 0, in Å from the defect's middle | move to x = 1, in Å | moments at x = 0 and 1, in μB | Bader charges likewise", "nearest_atoms": ["Si1 | -0.81 2.24 0.31 | 0.00 -0.01 0.00 | 0.00 0.00 | 2.26 2.26", "Si2 | -2.35 -0.42 0.31 | 0.01 0.00 -0.01 | 0.01 0.00 | 2.26 2.25", "Si3 | -0.80 0.46 -2.26 | 0.00 0.00 0.02 | 0.00 0.00 | 2.35 2.33", "C1 | 0.79 -2.39 -0.37 | 0.00 0.05 0.02 | -0.53 0.43 | -2.23 -2.42", "C2 | 2.48 0.52 -0.39 | -0.06 -0.03 0.04 | 0.57 0.44 | -2.25 -2.41", "C3 | 0.77 -0.46 2.41 | 0.01 0.01 -0.07 | 0.57 0.43 | -2.25 -2.42", "Si4 | 2.31 2.22 0.33 | 0.00 -0.03 0.00 | 0.06 0.04 | 2.87 2.87", "Si5 | -0.77 -3.10 0.33 | 0.03 0.01 -0.01 | -0.05 0.04 | 2.87 2.87", "Si6 | 0.78 -2.21 -2.21 | 0.00 0.00 0.04 | -0.04 0.04 | 2.88 2.88", "Si7 | -0.78 0.44 2.84 | 0.03 -0.01 -0.02 | 0.06 0.05 | 2.88 2.88", "Si8 | 2.33 0.45 2.83 | -0.02 -0.01 -0.02 | 0.06 0.04 | 2.88 2.88", "Si9 | 2.34 -3.11 0.33 | -0.03 0.02 -0.01 | -0.04 0.03 | 2.87 2.87"]}, "curves_in_HSE06": {"columns": "x | Q in u½Å | the cell's energy in eV above its own minimum, of v_C–v_Si(+1) | of v_C–v_Si(0). Brackets mark a point that the curve leaves out, as one charge's electrons are changing their state there or before it, and a dash one that wasn't obtained.", "points": ["-3.78 | -2.77 | 2.598 | 4.057", "-2.78 | -2.03 | 1.400 | 2.543", "-1.82 | -1.33 | 0.601 | 1.424", "-0.88 | -0.65 | 0.141 | 0.635", "0.00 | 0.00 | 0.000 | 0.179", "0.25 | 0.18 | 0.011 | 0.101", "0.50 | 0.37 | 0.045 | 0.045", "0.75 | 0.55 | 0.101 | 0.011", "1.00 | 0.73 | 0.178 | 0.000", "2.84 | 2.07 | 1.399 | 0.598", "3.81 | 2.79 | 2.484 | 1.397", "4.85 | 3.55 | 3.910 | 2.595"]}, "host_crystal": {"primitive_cell_Å": ["3.0779 0.0000 0.0000", "-1.5390 2.6655 0.0000", "0.0000 0.0000 10.0772"], "supercell_matrix": [[0, 4, 0], [2, -1, -1], [-5, -2, 0]], "nearest_image_Å": 12.3, "means_over_directions_in_r²SCAN": {"optical_permittivity": 6.64, "static_permittivity": 10.0, "mean_longitudinal_optical_phonon_meV": 121}, "masses_of_one_band_and_valley_in_HSE06": {"electron": {"density_of_states": 0.35, "harmonic_mean": 0.34}, "hole": {"density_of_states": 1.6, "harmonic_mean": 0.68}}}, "notes_on_the_results": {"notes_with_values_in_HSE06_unless_they_name_another_method": ["In the search for starts v_C–v_Si(+1) had another spin within 0.1 eV, so its spin is undecided.", "v_C–v_Si(+1) has opposed moments, and may be a broken-symmetry stand-in for its true spin state.", "In the search for starts v_C–v_Si(0) had another spin within 0.1 eV, so its spin is undecided."]}, "run_times": ["HSE06 relaxation and search for lower electronic states in our DFT code, 3 runs (158 atoms): 20 to 35 s each on one H100.", "HSE06 in our DFT code: both charges' relaxations, the points of both curves, and the searches for lower electronic states (158 atoms): 169 s on one H100.", "HSE06 relaxation of the perfect supercell, and band edges in the primitive cell, in our DFT code (160 atoms): 12 s on one H200.", "HSE06 electron–phonon couplings with the band edges in our DFT code (158 atoms): 63 s on one H100.", "DD-r²SCAN in our DFT code: both charges' relaxations, the points of both curves, and the searches for lower electronic states (158 atoms): 202 s on one H100.", "DD-r²SCAN relaxation of the perfect supercell, and band edges in the primitive cell, in our DFT code (160 atoms): 15 s on one H100.", "HISS in our DFT code: both charges' relaxations, the points of both curves, and the searches for lower electronic states (158 atoms): 241 s on one H100.", "HISS relaxation of the perfect supercell, and band edges in the primitive cell, in our DFT code (160 atoms): 33 s on one H200.", "r²SCAN in our DFT code: both charges' relaxations, the points of both curves, and the searches for lower electronic states (158 atoms): 904 s on 32 vCPUs (AMD EPYC 9755).", "r²SCAN relaxation of the perfect supercell, and band edges in the primitive cell, in our DFT code (160 atoms): 17 s on 32 vCPUs (AMD EPYC)."]}